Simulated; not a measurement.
{"formula": "La4NiPt3", "space_group": "Pmm2", "property": "plasma frequency and Fermi velocity", "method": {"name": "r²SCAN", "program": "The DFT code and BoltzTraP2 26.3.1", "known_error": "In our tests on 28 metals, its plasma frequencies missed the measured ones by 13% in the median and were mostly too high, most of all in the magnets Fe and FeSn, at 1.7 and 2.6 times the measured."}, "notes": ["BoltzTraP2 interpolated the bands from 468 irreducible k-points. The sums over the Fermi surface are at 300 K, without spin–orbit coupling. The plasma frequency is Drude's, unscreened. All electrons are taken to have one mean free path λ, which isn't calculated. Correlations that make electrons heavier are left out."], "values": {"plasma_frequency_eV": 4.8, "rms_fermi_velocity_1e5_m_per_s": 5.42, "resistivity_times_mean_free_path_1e-16_ohm_m2": 12.1, "lowest_plasma_frequency_eV": 3.76, "highest_plasma_frequency_eV": 5.64, "resistivity_times_mean_free_path_along_best_axis_1e-16_ohm_m2": 8.89, "resistivity_times_mean_free_path_along_worst_axis_1e-16_ohm_m2": 19.9}, "structure": {"cell": {"a": 3.978, "b": 4.499, "c": 11.066}, "sites": [["La", "1a", 0, 0, 0], ["La", "1b", 0, 0.5, 0.2764], ["La", "1c", 0.5, 0, 0.5086], ["La", "1d", 0.5, 0.5, 0.7741], ["Ni", "1a", 0, 0, 0.7231], ["Pt", "1b", 0, 0.5, 0.5596], ["Pt", "1c", 0.5, 0, 0.2327], ["Pt", "1d", 0.5, 0.5, 0.0475]], "relaxed_in": "r²SCAN", "starting_structure": "a calculated one from the Alexandria database"}, "ground_state": {"method": "r²SCAN", "program": "dft", "energy_above_hull_meV_per_atom": 6, "magnetic_order": "none"}, "notes_on_the_results": {"notes": ["The plasma frequency is 5.64 eV along b, 4.80 along a and 3.76 along c, with a root mean square of 4.80. On their own k-mesh, these sums have 0.74 states per eV and atom at the Fermi level.", "The resistivity times λ is 8.89 × 10⁻¹⁶ Ω m² along b, 11.8 along a and 19.9 along c, with a harmonic mean of 12.1."]}, "run_times": {"this_property": ["r²SCAN single point with band energies (8 atoms, 240 k-points, bands at 80 k-points): 35 s on 4 vCPUs (AMD EPYC).", "r²SCAN single point with band energies, 4 runs (8 atoms, 240 k-points): from 15 s (bands at 195 k-points) to 37 s (bands at 320 k-points) on 16 vCPUs (AMD EPYC), summing to 1.8 min.", "BoltzTraP2, band interpolation and Boltzmann transport, 3 runs (8 atoms): from 5 s (8 bands, 80 irreducible k-points) to 7 s (7 bands, 468 irreducible k-points) on 4 vCPUs (AMD EPYC), summing to 19 s.", "Together these used 32 vCPU-minutes."]}}